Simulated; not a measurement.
{"formula": "Hf3Zr3TaN8", "space_group": "R-3m", "property": "orbital make-up of the electronic states", "method": {"name": "r²SCAN, with Löwdin's projections of the states", "program": "our DFT code", "known_error": "In our tests on 61 crystals, our DFT code and VASP agreed within 0.05 eV on a centre and 1 point on a share nine times in ten, but another choice of orbitals often changes a share by 10 to 60% of itself, and typically moves a centre by 0.1 eV, or by 0.3 for an early metal's d and 0.7 for a metal's p."}, "notes": ["Our DFT code projects the states on free atoms' orbitals, made orthogonal by Löwdin's method, and our own script averages over energy, so counts and shares are approximate.", "A shell's centre is the mean energy of the middle 80% of its filled states, over all its element's atoms, and its marks are the means around their 10% and 90% points. Its count includes its share of the bonds, so a formally empty shell has one too.", "What a shell has below the lowest energy that is counted, as in the 2s bands of N, O and F, is left out, so its count can be short.", "Energies are from the Fermi level, and states are counted down to −12 eV. A shell may have gaps between its marks, so its centre is a mean and needn't be a level. Weight in a distant band can pull a mark far out, and the centre too.", "Densities of states are of both spins, and are converged to about 5%, except beside narrow peaks and in dips. Those at the Fermi level are averaged over about 0.1 eV, so beside a steep edge they take in its tail.", "The rest of the states lies in shells that aren't named, such as most elements' outer s, or in no orbital, as between the atoms. Most metals' empty p shells aren't projected on, so their neighbours' counts and shares take in part of that weight.", "These states are calculated without spin–orbit coupling, which would split Hf 5d and Ta 5d."], "structure": {"cell": {"a": 6.373, "c": 15.687}, "sites": [["Hf", "9d", 0.5, 0, 0.5], ["Zr", "9e", 0.5, 0, 0], ["Ta", "3b", 0, 0, 0.5], ["N", "6c", 0, 0, 0.2465], ["N", "18h", 0.1596, 0.8404, 0.5771]], "relaxed_in": "r²SCAN", "starting_structure": "a calculated one from the Alexandria database"}, "values": {"filled_shells": {"Hf 5d": {"electrons_per_atom": 2.2, "centre_eV": -4.85, "lower_mark_eV": -7.0, "upper_mark_eV": -1.0}, "Zr 4d": {"electrons_per_atom": 2.4, "centre_eV": -4.24, "lower_mark_eV": -6.9, "upper_mark_eV": -0.5}, "Ta 5d": {"electrons_per_atom": 2.8, "centre_eV": -5.41, "lower_mark_eV": -7.3, "upper_mark_eV": -1.4}, "N 2p": {"electrons_per_atom": 4.1, "centre_eV": -5.12, "lower_mark_eV": -6.9, "upper_mark_eV": -3.2}}, "states_at_the_fermi_level_per_eV_per_atom": 0.24, "mean_states_per_eV_per_atom_in_ranges_from_the_fermi_level": {"−1.5 to 0 eV": 0.17, "−0.3 to 0 eV": 0.27, "0 to 0.3 eV": 0.26, "0 to 1.5 eV": 0.35}, "shares_at_the_fermi_level_percent": {"Zr 4d": 39, "Hf 5d": 21, "N 2p": 20, "Ta 5d": 16, "the rest": 4}, "states_at_the_fermi_level_per_eV_per_atom_of_its_element": {"Hf 5d": 0.25, "Zr 4d": 0.47, "Ta 5d": 0.58, "N 2p": 0.089}}, "ground_state": {"method": "r²SCAN", "program": "our DFT code", "energy_above_hull_meV_per_atom": 35, "magnetic_order": "none"}, "notes_on_the_results": {"notes": ["Within 1.5 eV of the Fermi level the density of states, per eV and atom and averaged over about 0.1 eV, is highest (0.41) at +1.30 eV. Within 1.5 eV of the Fermi level it is lowest (0.11) at the lower end of that range."]}, "run_times": {"this_property": ["Our DFT code, r²SCAN single point with density of states (15 atoms, 7×7×7 k-mesh, 13×13×13 k-mesh for the density of states): 29 s on 16 vCPUs (AMD EPYC)."]}}